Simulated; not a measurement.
{"material": "amorphous Sn₇₅Zn₁₅In₁₀ oxide", "family": "amorphous oxide semiconductors", "design": {"base": "Sn", "second": "Zn", "second_percent": 15, "third": "In", "third_percent": 10, "fourth": null, "fourth_percent": 0}, "nominal_atomic_percent": {"In": 3.57, "O": 64.29, "Sn": 26.79, "Zn": 5.36}, "method": "One cell of this glass, which learned potentials quenched from the melt and DFT then relaxed. One cell's values scatter about the glass's. Springs kept the hot anions from pairing. So fast a quench leaves more disorder than a real glass has, and the composition may really crystallise or unmix. VASP then calculated the cells in r²SCAN+rVV10 at one k-point, without spin. A cell counts as relaxed if no force is over 0.15 eV/Å. A learned potential proposes how the ions follow a strain or a field, and directions in which it slides are pinned. That can leave one cell's modulus a fifth too high. The moduli are Voigt's averages, an upper bound. Neighbours are counted within 1.32 times the cation's usual distance to its three nearest anions, and their means are over the cations. The mean bond length averages each kind of bond's median. The formation energy is from the elements' crystals and molecules, whose runs had their own cutoff and k-meshes, with no correction. The electrons' responses are plain r²SCAN's. The spectrum is of independent electrons on a finer mesh, with the empty bands raised by HSE06's shift. Tauc's line is fitted where α is 30,000 to 200,000 per cm, and no gap is given where it ends well below the cells' lowest transitions. The index is at 633 nm, from ε∞ in a finite field, with that spectrum's dispersion.", "check_against_measurements": {"summary": "Against measurements on dense films and bulk glasses of oxides and oxynitrides, this method's mean error, and its root-mean-square error in a change, were: density 1% low and 5% (45 cases); Young's modulus 18% low and 21% (29 cases); index 1% high and 3% (34 cases); dielectric constant κ 3% low and 37% (76 cases); Tauc gap 13% low and 23% (31 cases, and 1 with no value). Over amorphous materials of all sorts, they were 1% high and 2% for 50 bond lengths, and 1% high and 13% for 53 coordination numbers. No formation energy or thermal conductivity was compared.", "properties": {"density": {"bar": "met", "least_change_taken_as_resolved": "12%"}, "Young's modulus": {"bar": "missed, with an error in a change of 21% (23% among films), against a bar of 11% and 64% for predicting no change", "least_change_taken_as_resolved": "26%"}, "refractive index": {"bar": "missed, with an error in a change of 4.1% among films, against a bar of 3.5% and 19% for predicting no change", "least_change_taken_as_resolved": "7%"}, "dielectric constant κ": {"bar": "missed, with an error in a change of 37% (45% among films), against a bar of 15% and 90% for predicting no change", "least_change_taken_as_resolved": "57%"}, "mean bond length": {"bar": "missed, with an error in a change of 2.7% among films, against a bar of 2% and 22% for predicting no change", "least_change_taken_as_resolved": "4%"}, "mean coordination number": {"bar": "missed, with an error in a change of 13% (15% among films), against a bar of 10% and 69% for predicting no change", "least_change_taken_as_resolved": "17%"}}}, "atoms_in_the_cell": {"In": 4, "O": 65, "Sn": 27, "Zn": 5}, "density_g_per_cm3": 6.591, "youngs_modulus_gpa": 130.093, "mean_coordination": 5.694, "mean_bond_length_angstrom": 2.068, "formation_energy_ev_per_atom": -1.744, "bulk_modulus_gpa": 122.403, "shear_modulus_gpa": 49.171, "failures": [], "structure_from_the_learned_potential": {"cubic_cell_side_angstrom": 10.84, "positions_angstrom": {"In": [[5.401, 6.147, 5.781], [1.813, 0.775, 3.478], [3.104, 8.33, 8.982], [8.499, 2.845, 5.202]], "O": [[7.882, 4.762, 6.255], [9.841, 9.356, 1.491], [5.799, 7.515, 7.402], [0.677, 0.113, 5.073], [6.685, 7.746, 4.804], [7.602, 5.613, 9.217], [9.523, 1.09, 7.394], [7.38, 0.159, 10.131], [2.369, 8.144, 7.041], [0.018, 6.57, 1.795], [0.007, 9.329, 6.976], [4.115, 3.667, 2.365], [8.144, 9.85, 6.723], [6.33, 3.732, 1.097], [5.247, 3.918, 8.046], [7.252, 9.984, 2.493], [1.35, 7.797, 4.387], [8.952, 4.344, 0.867], [4.927, 8.698, 9.853], [8.472, 7.084, 2.854], [1.322, 0.963, 7.526], [2.681, 5.769, 1.535], [9.511, 9.22, 4.192], [1.74, 8.407, 10.63], [5.572, 1.041, 1.095], [0.463, 4.602, 10.643], [3.296, 10.257, 7.943], [2.334, 5.065, 4.54], [1.547, 9.281, 2.335], [7.591, 2.546, 9.3], [5.733, 10.494, 4.97], [8.708, 1.702, 1.455], [3.041, 10.18, 4.748], [8.921, 0.973, 4.401], [7.11, 7.862, 0.558], [5.701, 5.958, 2.429], [6.107, 1.891, 3.804], [10.362, 6.942, 9.756], [10.48, 2.001, 9.936], [3.726, 3.707, 10.551], [5.008, 5.964, 10.019], [0.006, 3.817, 2.678], [7.163, 2.184, 6.731], [2.223, 0.469, 10.559], [7.928, 8.538, 9.024], [2.507, 6.285, 9.37], [2.285, 2.594, 4.178], [1.871, 2.69, 1.366], [9.13, 7.113, 6.891], [9.591, 4.147, 8.292], [0.829, 5.8, 7.093], [3.889, 1.965, 6.47], [3.892, 7.323, 4.873], [9.982, 5.987, 4.52], [4.849, 8.933, 2.579], [3.605, 5.46, 6.849], [5.309, 4.283, 4.965], [5.955, 10.684, 7.737], [3.551, 0.567, 2.352], [10.392, 3.289, 6.064], [8.005, 4.018, 3.549], [10.172, 9.787, 9.785], [4.517, 1.383, 9.677], [2.137, 3.242, 8.359], [0.172, 0.775, 1.961]], "Sn": [[1.303, 6.425, 0.134], [10.743, 8.143, 3.0], [7.157, 3.995, 7.964], [5.47, 0.127, 2.968], [6.27, 9.189, 6.348], [6.015, 3.818, 3.166], [9.806, 8.326, 8.36], [0.108, 2.51, 8.019], [2.164, 6.538, 5.855], [10.707, 2.76, 0.897], [3.566, 4.704, 8.75], [7.728, 0.717, 8.171], [9.385, 5.244, 2.686], [4.597, 5.078, 0.914], [0.772, 10.115, 0.378], [2.101, 4.088, 2.86], [1.914, 10.042, 6.46], [9.931, 5.268, 6.45], [3.104, 8.586, 3.565], [6.401, 7.329, 9.523], [6.615, 7.819, 2.512], [9.446, 5.194, 9.987], [3.153, 1.427, 8.224], [9.749, 10.58, 5.803], [3.553, 1.775, 0.648], [9.079, 0.074, 2.619], [7.113, 2.042, 0.325]], "Zn": [[5.386, 10.5, 9.684], [8.626, 7.46, 4.992], [5.555, 1.468, 5.777], [3.391, 3.588, 5.521], [8.388, 9.33, 10.816]]}}, "structure_relaxed_by_dft": {"cubic_cell_side_angstrom": 10.822, "positions_angstrom": {"In": [[5.408, 6.132, 5.763], [1.812, 0.769, 3.47], [3.108, 8.316, 8.97], [8.464, 2.843, 5.174]], "O": [[7.851, 4.767, 6.24], [9.823, 9.335, 1.476], [5.777, 7.501, 7.394], [0.679, 0.126, 5.067], [6.677, 7.736, 4.79], [7.582, 5.6, 9.197], [9.51, 1.076, 7.395], [7.385, 0.162, 10.13], [2.349, 8.126, 7.037], [0.035, 6.551, 1.797], [0.005, 9.304, 6.951], [4.102, 3.647, 2.348], [8.118, 9.83, 6.691], [6.312, 3.739, 1.084], [5.231, 3.884, 8.031], [7.243, 9.968, 2.491], [1.337, 7.786, 4.383], [8.92, 4.341, 0.862], [4.922, 8.68, 9.857], [8.475, 7.083, 2.835], [1.314, 0.936, 7.535], [2.684, 5.776, 1.532], [9.501, 9.217, 4.177], [1.735, 8.399, 10.609], [5.574, 1.049, 1.103], [0.457, 4.589, 10.626], [3.311, 10.227, 7.921], [2.322, 5.078, 4.518], [1.546, 9.271, 2.324], [7.578, 2.545, 9.282], [5.71, 10.484, 4.962], [8.699, 1.708, 1.461], [3.039, 10.146, 4.738], [8.906, 0.977, 4.387], [7.103, 7.836, 0.559], [5.677, 5.957, 2.434], [6.111, 1.894, 3.794], [10.335, 6.934, 9.749], [10.464, 1.985, 9.921], [3.713, 3.708, 10.534], [4.998, 5.952, 9.992], [0.002, 3.81, 2.674], [7.156, 2.173, 6.718], [2.235, 0.478, 10.529], [7.912, 8.534, 8.999], [2.497, 6.275, 9.349], [2.28, 2.586, 4.183], [1.866, 2.682, 1.362], [9.123, 7.091, 6.888], [9.576, 4.131, 8.279], [0.831, 5.771, 7.09], [3.864, 1.948, 6.461], [3.896, 7.316, 4.871], [9.967, 5.968, 4.514], [4.843, 8.917, 2.572], [3.606, 5.443, 6.829], [5.293, 4.266, 4.957], [5.939, 10.662, 7.741], [3.55, 0.571, 2.343], [10.362, 3.271, 6.047], [7.98, 4.028, 3.529], [10.171, 9.787, 9.75], [4.528, 1.389, 9.67], [2.127, 3.227, 8.355], [0.173, 0.773, 1.95]], "Sn": [[1.299, 6.415, 0.129], [10.722, 8.13, 2.989], [7.138, 3.983, 7.946], [5.462, 0.127, 2.964], [6.237, 9.176, 6.339], [5.994, 3.816, 3.156], [9.795, 8.316, 8.346], [0.111, 2.497, 8.002], [2.158, 6.526, 5.85], [10.688, 2.751, 0.896], [3.557, 4.695, 8.728], [7.712, 0.706, 8.16], [9.371, 5.238, 2.677], [4.586, 5.08, 0.909], [0.777, 10.112, 0.364], [2.096, 4.076, 2.86], [1.91, 10.022, 6.448], [9.914, 5.251, 6.435], [3.097, 8.555, 3.547], [6.393, 7.318, 9.508], [6.611, 7.81, 2.511], [9.425, 5.182, 9.966], [3.151, 1.409, 8.226], [9.731, 10.568, 5.791], [3.558, 1.787, 0.651], [9.067, 0.071, 2.613], [7.11, 2.053, 0.326]], "Zn": [[5.392, 10.48, 9.714], [8.615, 7.454, 4.997], [5.537, 1.482, 5.766], [3.376, 3.586, 5.526], [8.381, 9.31, 10.802]]}}, "run_times": ["melt and quench on the learned potential PET-MAD-S 1.6 (with VASP's single points, to correct its pressure), 6 runs (98 to 103 atoms): 2,410 to 4,964 s each on 16 vCPUs (AMD EPYC, Intel Xeon).", "r²SCAN+rVV10 relaxation in VASP, 6 runs (98 to 103 atoms): 774 to 2,863 s each on 16 vCPUs (AMD EPYC, Intel Xeon).", "r²SCAN response to a field in VASP, 4 runs (98 to 103 atoms): 1,680 to 4,906 s each on 16 vCPUs (AMD EPYC, Intel Xeon).", "r²SCAN+rVV10 force constants in VASP, 4 runs (98 to 103 atoms): 1,894 to 3,441 s each on 16 vCPUs (AMD EPYC).", "r²SCAN+rVV10 elastic constants in VASP, 6 runs (98 to 103 atoms): 2,196 to 3,398 s each on 16 vCPUs (AMD EPYC, Intel Xeon).", "HSE06 levels in VASP, 4 runs (98 to 103 atoms): 235 to 441 s each on 16 vCPUs (AMD EPYC).", "r²SCAN optical spectrum in VASP, 4 runs (98 to 103 atoms): 1,256 to 2,143 s each on 16 vCPUs (AMD EPYC, Intel Xeon)."]}